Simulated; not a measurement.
{"formula": "PdSiF6", "space_group": "R-3", "property": "magnetic ordering temperature, exchange couplings and magnons", "method": {"name": "r²SCAN fit to collinear orders' energies, with a classical Monte Carlo", "program": "The DFT code and UppASD 6.0.2", "known_error": "On insulators in our tests, it came within a quarter of the measured ordering temperature for 8 of 17, and was mostly too high."}, "notes": ["These values belong to the calculated collinear order, which may well not be the real one, and another order would have others.", "The couplings are from the energies of collinear orders, with the relaxed crystal held. 20 runs were made, in cells of up to 32 atoms. The k-meshes have 24 to 60 points.", "The Curie–Weiss temperature is much rougher than an ordering temperature, and can have the wrong sign where couplings compete.", "A coupling's neighbours are the number of such pairs that an atom of its first site has, on average.", "With the same couplings, quantum spins S would have mean-field and Curie–Weiss temperatures (S + 1)/S times as large as these classical ones.", "The remaining notes are on the crystal's structure and ground state.", "r²SCAN can choose the wrong magnetic order, or give one to a crystal that really has none."], "caution": "The crystal's structure or ground state is in some doubt; see the notes after the results.", "structure": {"cell": {"a": 4.914, "c": 13.374}, "sites": [["Pd", "3a", 0, 0, 0], ["Si", "3b", 0, 0, 0.5], ["F", "18f", -0.0028, 0.2804, 0.5729]], "relaxed_in": "r²SCAN", "starting_structure": "a calculated one from the Alexandria database"}, "values": {"curie_temperature_K": 3.6, "mean_field_temperature_K": 4.7, "curie_weiss_temperature_K": 4.7, "model_keeps_the_order": true, "magnon_bandwidth_meV": 1.7, "spin_wave_stiffness_meV_Å2": 4.7, "exchange_stiffness_pJ_per_m": 0.04, "mean_spins_with_what_they_induce_μB": {"Pd": 2.0}, "chief_couplings": [{"pair": "Pd–Pd", "distance_Å": 4.91, "neighbours": 6, "J_meV": 0.16}, {"pair": "Pd–Pd", "distance_Å": 5.28, "neighbours": 6, "J_meV": 0.04}, {"pair": "Pd–Pd", "distance_Å": 7.22, "neighbours": 6, "J_meV": 0.0}, {"pair": "Pd–Pd", "distance_Å": 8.51, "neighbours": 6, "J_meV": 0.0}, {"pair": "Pd–Pd", "distance_Å": 9.36, "neighbours": 6, "J_meV": 0.0}]}, "ground_state": {"method": "r²SCAN", "program": "dft", "energy_above_hull_meV_per_atom": 0, "magnetic_order": "ferromagnetic", "kind_of_order_is_decided_in_this_method": false}, "notes_on_the_results": {"notes": ["They are fitted to E = −Σ J e·e over pairs of unit vectors, so a positive J favours parallel spins. There are 7 couplings, out to 9.4 Å, which take in those of longer bonds. Of the couplings, 2 are too small to tell from none, and taken as none. The fit misses the energies by 0.00 meV per spin, where those energies span 0.81 meV per spin.", "All of one atom's couplings add up to: Pd +1.22 meV.", "In the model this order is stable against every small turn, so no spiral, canting or other order lies lower.", "The magnons are from linear spin-wave theory without anisotropy. Their stiffness is the geometric mean of three principal values that run from 2.8 to 6.2 meV Å².", "The remaining notes are on the crystal's structure and ground state.", "The magnetic order is undecided, since the lowest states are too close to rank with confidence.", "The gap depends on the order: in r²SCAN and on the same k-points, another state, with opposed spins and no net moment, has a gap that is 0.05 eV wider.", "Without a U, the gap in r²SCAN of a compound with moments on an open d shell can be several times too narrow."]}, "run_times": {"this_property": ["r²SCAN single point, 4 runs (spin-polarised): from 9 s (16 atoms, 50 k-points) to 16 s (32 atoms, 25 k-points) on 4 vCPUs (AMD EPYC), summing to 49 s.", "r²SCAN single point, 16 runs (spin-polarised): from 7 s (32 atoms, 24 k-points) to 16 s (32 atoms, 36 k-points) on 16 vCPUs (AMD EPYC), summing to 2.6 min.", "UppASD, classical Heisenberg Monte Carlo temperature scan with the model's ground state and spin waves (1 spin and 15 couplings per cell, supercells of some thousands of spins): 22 s on 16 vCPUs (AMD EPYC).", "Together these used 51 vCPU-minutes."]}}